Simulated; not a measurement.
{"material": "amorphous SiO₂/largely crystalline HfO₂ with an oxide layer of 50% Ra and 50% Zr", "family": "dipole layers between amorphous silica and largely crystalline hafnia", "design": {"dopant": "Zr", "codopant": "Ra", "share": 50}, "added_cations_1e14_per_cm2": {"Ra": 3.63, "Zr": 3.63}, "method": "Learned potentials made this structure. NEP89 quenched the two films, and PET-MAD relaxed them, and then, with every mass set to 25 u, melted the middle of the stack at 5000 K, held it at 3200 K for 4.5 ps, cooled it to 1400 K in 9 ps and then to 100 K, and relaxed it. r²SCAN at 500 eV (PAW, Γ point, dipole correction) then relaxed it for up to 12 steps, towards 0.12 eV/Å. Atoms tagged 0 stayed where the potentials put them, and those tagged 2 moved as one body. The undoped stacks' and crystalline oxides' values were calculated beforehand in the DFT code, with the same PAW files. A threshold shift is the vacuum step of a blank, which is the same stack with a layer of HfO₂, less this stack's.", "check_against_measurements": "This method missed its check: for six elements, differences between mean shifts were 0.32 V off, where 0.25 was allowed and predicting no change gives 0.44. That supports a large change's direction, and not its size. The other quantities are unchecked. No measured shift was compared for Ra. No measured shift was compared for Zr.", "limits": "There is no silicon channel, gate metal or fixed charge, and the layer was put at the interface by hand. The potentials have no explicit long-range electrostatics. PET-MAD's energies favour large dipoles more than r²SCAN's do, so it probably exaggerates differences between layers. The slab's free faces can set its gap. The melt's height is fixed by an assumed volume for each oxide, which the added thickness mostly repeats.", "note": "This is one small glass. Its step scatters from glass to glass by 0.6 to 1.2 V, depending on the layer, so only the mean of many is a prediction. A state's shares are as the DFT code divides it among the atoms, and another division would give other shares.", "zero_of_the_shifts": "The blank only adds HfO₂ to HfO₂, which should shift nothing, yet its vacuum step lies 0.26 ± 0.05 V from that of the stack with no layer, for an unknown cause. So the zero of these shifts is unsure by about that much, and those from the blank were mostly more negative than the measured ones.", "threshold_shift_of_all_cells_V": {"mean": -0.737, "standard_error": 0.071, "cells": 128, "mean_from_the_stack_with_no_layer": -0.472}, "r2SCAN": {"vacuum_step_hafnia_less_silica_eV": -1.42, "slab_gap_eV": 4.204, "highest_filled_state_shares": {"O": 0.95, "Si": 0.01, "Hf": 0.01, "Zr": 0.01, "Ra": 0.01}, "lowest_empty_state_shares": {"O": 0.4, "Si": 0.0, "Hf": 0.6, "Zr": 0.0, "Ra": 0.0}, "threshold_shift_V": 0.275, "largest_force_left_eV_per_angstrom": 0.094, "dopants": {"Ra": {"effective_coordination_number": 5.31, "oxygen_bond_angstrom": 2.778, "share_of_its_oxygens_on_Si": 0.22, "share_of_its_oxygens_on_Hf": 0.67}, "Zr": {"effective_coordination_number": 4.64, "oxygen_bond_angstrom": 2.041, "share_of_its_oxygens_on_Si": 0.45, "share_of_its_oxygens_on_Hf": 0.45}}, "Si_O_Si_bridges": 41, "oxygens_on_one_Si": 14, "O_O_bonds": 0}, "structure_from_the_learned_potentials": {"cell_angstrom": [10.5, 10.5, 30.0], "elements": "O O O O O O O O O Si O O Si Si O Si Si Si O O O O O O O Si O O O O O Si O O O O O O O O O O Si Si Si O Si O O O Si O O O Si Si O O Si Si Si O Si O Si Si O O Si O Si Si O Hf O O Hf Hf Hf O O Hf Hf O O O O Hf O O O O Hf Hf Hf Hf Hf O O O O Hf Hf O O O Hf O Hf O O O Hf Hf O O Hf O O Hf O Hf O O O Hf Hf O O O O O O Hf O O O O O O O O O O O Zr O O O Ra Zr O O Ra O Zr O Ra O O Ra O O Zr", "tags": "01101110110101000101001000100111001000011100110111111101000100000100111121112212122111121122111111222112222212221121222222121221111122122212111111111111111111111111", "positions_angstrom": [[2.528, 2.356, 7.972], [2.287, 3.696, 11.22], [0.592, 9.067, 10.38], [9.384, 2.866, 5.699], [2.544, 0.946, 12.004], [3.657, 9.332, 16.978], [6.552, 7.052, 15.596], [5.701, 1.542, 8.357], [6.992, 2.09, 10.539], [1.859, 7.954, 10.144], [9.777, 0.232, 5.969], [2.188, 9.054, 13.124], [1.121, 2.605, 8.746], [9.078, 3.497, 16.252], [4.651, 5.591, 5.43], [5.046, 5.304, 8.584], [5.757, 1.38, 6.745], [10.313, 10.437, 9.708], [10.267, 6.33, 7.785], [7.664, 3.883, 17.0], [6.161, 8.542, 8.087], [0.676, 4.146, 8.59], [4.62, 10.003, 12.558], [8.3, 8.687, 6.418], [2.06, 7.514, 8.57], [2.782, 2.344, 6.354], [3.061, 8.924, 10.699], [6.246, 7.569, 5.644], [6.214, 5.723, 7.552], [7.088, 0.223, 12.358], [9.327, 7.378, 11.864], [8.474, 6.321, 10.999], [2.756, 3.814, 5.666], [6.211, 10.37, 6.27], [8.886, 2.185, 12.422], [10.495, 1.789, 7.905], [9.468, 9.701, 8.424], [2.093, 6.323, 6.26], [4.251, 1.66, 6.131], [5.939, 8.961, 10.614], [9.054, 0.282, 10.661], [7.502, 7.059, 9.934], [6.706, 8.83, 6.59], [8.045, 3.649, 6.286], [3.088, 9.892, 12.044], [0.15, 4.704, 12.422], [3.29, 5.213, 6.248], [6.612, 8.311, 13.136], [0.887, 1.276, 9.878], [4.933, 6.649, 9.52], [1.642, 5.076, 11.984], [5.572, 4.033, 9.431], [1.649, 6.589, 11.088], [7.747, 5.344, 12.058], [1.117, 7.121, 7.299], [8.025, 1.237, 11.47], [1.428, 1.684, 5.705], [7.371, 4.934, 5.458], [9.78, 4.975, 8.551], [3.264, 2.4, 11.631], [6.162, 5.963, 5.947], [6.855, 2.518, 6.309], [9.676, 9.382, 6.853], [8.59, 4.231, 7.726], [10.389, 1.69, 6.273], [6.131, 7.788, 9.516], [3.717, 4.89, 7.778], [0.492, 8.458, 6.608], [6.086, 9.475, 12.12], [9.357, 5.333, 10.039], [5.647, 2.432, 9.694], [5.796, 7.442, 14.229], [3.496, 9.209, 24.57], [2.913, 7.008, 14.441], [0.271, 2.817, 20.222], [3.514, 6.43, 16.216], [1.747, 2.809, 24.14], [1.747, 8.058, 24.138], [10.267, 4.446, 19.169], [6.998, 6.768, 24.507], [9.026, 1.986, 15.69], [3.496, 5.394, 23.04], [5.247, 8.057, 24.139], [1.75, 0.617, 18.723], [7.008, 0.693, 20.826], [4.673, 3.24, 15.692], [6.97, 5.631, 20.786], [0.0, 0.144, 23.039], [8.68, 8.449, 18.855], [1.383, 5.612, 18.831], [10.494, 3.959, 24.564], [5.246, 9.524, 22.751], [1.819, 1.61, 20.485], [5.084, 1.762, 20.419], [5.355, 6.875, 20.38], [7.013, 9.692, 19.109], [7.053, 4.58, 18.765], [6.935, 8.253, 20.622], [10.498, 6.77, 24.506], [3.498, 1.519, 24.513], [1.747, 4.273, 22.748], [5.027, 7.847, 16.956], [3.429, 9.859, 18.825], [8.749, 9.528, 22.747], [1.749, 1.546, 22.558], [8.75, 6.799, 22.552], [8.747, 2.807, 24.133], [10.498, 9.211, 24.564], [8.903, 1.642, 20.444], [6.994, 3.958, 24.56], [5.244, 1.545, 22.552], [6.998, 1.518, 24.504], [8.681, 7.092, 20.424], [1.613, 6.823, 20.406], [5.247, 6.796, 22.555], [6.561, 9.22, 17.218], [5.245, 2.808, 24.134], [8.746, 4.276, 22.745], [8.752, 1.548, 22.551], [10.496, 5.393, 23.038], [1.749, 6.795, 22.555], [6.997, 0.141, 23.038], [0.024, 0.355, 20.894], [3.497, 3.96, 24.566], [8.734, 0.443, 18.864], [6.996, 5.393, 23.038], [3.497, 0.142, 23.044], [10.393, 5.587, 20.944], [5.223, 0.516, 18.863], [3.334, 2.821, 20.242], [3.525, 6.058, 20.799], [3.504, 0.287, 20.887], [1.75, 9.522, 22.746], [8.748, 8.06, 24.135], [2.054, 8.518, 19.435], [3.497, 6.768, 24.51], [10.497, 1.518, 24.51], [5.244, 4.274, 22.744], [10.432, 8.072, 20.593], [6.997, 9.209, 24.564], [5.719, 3.259, 19.302], [9.309, 4.578, 15.039], [8.789, 5.841, 18.779], [5.636, 6.082, 18.411], [2.618, 5.396, 13.252], [8.801, 4.049, 13.14], [4.547, 8.348, 14.791], [4.851, 8.38, 19.121], [8.426, 3.41, 19.722], [0.745, 0.565, 15.547], [5.093, 4.103, 14.038], [9.724, 9.491, 14.131], [6.914, 3.478, 13.928], [3.468, 4.19, 17.764], [4.994, 6.171, 13.631], [0.146, 8.347, 12.981], [4.261, 2.019, 10.416], [6.54, 1.111, 15.511], [10.332, 3.682, 17.298], [0.219, 9.233, 17.185], [9.171, 7.293, 16.248], [4.161, 2.828, 12.876], [0.917, 7.243, 14.478], [0.017, 9.522, 19.072]]}, "structure_after_r2SCAN": {"cell_angstrom": [10.5, 10.5, 30.0], "elements": "O O O O O O O O O Si O O Si Si O Si Si Si O O O O O O O Si O O O O O Si O O O O O O O O O O Si Si Si O Si O O O Si O O O Si Si O O Si Si Si O Si O Si Si O O Si O Si Si O Hf O O Hf Hf Hf O O Hf Hf O O O O Hf O O O O Hf Hf Hf Hf Hf O O O O Hf Hf O O O Hf O Hf O O O Hf Hf O O Hf O O Hf O Hf O O O Hf Hf O O O O O O Hf O O O O O O O O O O O Zr O O O Ra Zr O O Ra O Zr O Ra O O Ra O O Zr", "tags": "01101110110101000101001000100111001000011100110111111101000100000100111121112212122111121122111111222112222212221121222222121221111122122212111111111111111111111111", "positions_angstrom": [[2.528, 2.356, 7.972], [2.178, 3.721, 11.216], [0.595, 9.104, 10.373], [9.384, 2.866, 5.699], [2.473, 0.938, 11.895], [3.118, 10.015, 16.735], [6.149, 7.441, 15.771], [5.701, 1.542, 8.357], [7.018, 2.125, 10.484], [1.85, 7.955, 10.129], [9.777, 0.232, 5.969], [2.18, 9.064, 12.969], [1.121, 2.605, 8.746], [8.745, 4.269, 16.091], [4.651, 5.591, 5.43], [5.046, 5.304, 8.584], [5.757, 1.38, 6.745], [10.309, 10.48, 9.691], [10.267, 6.33, 7.785], [7.309, 4.388, 16.895], [6.161, 8.542, 8.087], [0.676, 4.146, 8.59], [4.621, 10.087, 12.379], [8.3, 8.687, 6.418], [2.06, 7.514, 8.57], [2.782, 2.344, 6.354], [3.075, 8.934, 10.592], [6.246, 7.569, 5.644], [6.214, 5.723, 7.552], [7.103, 0.28, 12.296], [9.18, 7.484, 11.702], [8.431, 6.316, 10.899], [2.756, 3.814, 5.666], [6.211, 10.37, 6.27], [8.811, 2.32, 12.43], [10.495, 1.789, 7.905], [9.468, 9.701, 8.424], [2.093, 6.323, 6.26], [4.251, 1.66, 6.131], [6.063, 8.858, 10.663], [9.089, 0.374, 10.657], [7.522, 6.956, 9.72], [6.706, 8.83, 6.59], [8.045, 3.649, 6.286], [3.093, 9.924, 11.921], [0.044, 4.738, 12.515], [3.29, 5.213, 6.248], [6.563, 8.481, 13.276], [0.905, 1.292, 9.86], [4.92, 6.648, 9.519], [1.514, 5.096, 12.017], [5.575, 4.038, 9.416], [1.573, 6.62, 11.082], [7.644, 5.39, 11.938], [1.117, 7.121, 7.299], [8.036, 1.319, 11.47], [1.428, 1.684, 5.705], [7.371, 4.934, 5.458], [9.78, 4.975, 8.551], [3.169, 2.427, 11.652], [6.162, 5.963, 5.947], [6.855, 2.518, 6.309], [9.676, 9.382, 6.853], [8.59, 4.231, 7.726], [10.389, 1.69, 6.273], [6.151, 7.753, 9.495], [3.717, 4.89, 7.778], [0.492, 8.458, 6.608], [6.117, 9.535, 12.113], [9.404, 5.31, 10.05], [5.647, 2.446, 9.699], [5.556, 7.771, 14.323], [2.909, 10.012, 24.371], [2.686, 7.338, 14.244], [-0.295, 3.566, 20.014], [3.022, 7.085, 16.142], [1.16, 3.611, 23.94], [1.16, 8.86, 23.938], [9.707, 5.222, 19.007], [6.412, 7.571, 24.307], [8.852, 2.884, 15.248], [2.909, 6.196, 22.84], [4.66, 8.859, 23.939], [1.215, 1.384, 18.506], [6.428, 1.442, 20.652], [4.347, 3.946, 15.646], [6.405, 6.374, 20.598], [-0.587, 0.946, 22.84], [8.142, 9.234, 18.684], [0.81, 6.396, 18.671], [9.908, 4.762, 24.364], [4.658, 10.326, 22.551], [1.262, 2.354, 20.268], [4.517, 2.497, 20.196], [4.77, 7.59, 20.188], [6.456, 10.414, 18.935], [6.512, 5.29, 18.52], [6.355, 8.981, 20.419], [9.911, 7.572, 24.307], [2.911, 2.322, 24.313], [1.16, 5.075, 22.549], [4.515, 8.47, 16.844], [2.863, 10.591, 18.544], [8.162, 10.33, 22.547], [1.162, 2.349, 22.359], [8.163, 7.601, 22.353], [8.16, 3.609, 23.933], [9.911, 10.013, 24.364], [8.325, 2.416, 20.234], [6.407, 4.76, 24.36], [4.656, 2.347, 22.353], [6.411, 2.32, 24.304], [8.117, 7.851, 20.203], [1.042, 7.617, 20.204], [4.66, 7.598, 22.355], [6.012, 9.88, 17.085], [4.658, 3.61, 23.934], [8.159, 5.078, 22.546], [8.165, 2.35, 22.351], [9.909, 6.195, 22.838], [1.162, 7.597, 22.355], [6.41, 0.944, 22.838], [-0.565, 1.124, 20.685], [2.91, 4.763, 24.366], [8.096, 1.26, 18.634], [6.409, 6.195, 22.838], [2.91, 0.945, 22.844], [9.811, 6.369, 20.756], [4.657, 1.24, 18.647], [2.775, 3.568, 20.032], [2.933, 6.813, 20.639], [2.928, 1.048, 20.692], [1.163, 10.324, 22.547], [8.161, 8.862, 23.935], [1.452, 9.29, 19.189], [2.91, 7.57, 24.31], [9.91, 2.321, 24.31], [4.657, 5.077, 22.544], [9.865, 8.843, 20.397], [6.41, 10.011, 24.364], [5.196, 3.941, 19.033], [8.797, 5.393, 14.917], [8.218, 6.586, 18.552], [5.042, 6.771, 18.284], [2.558, 5.466, 13.228], [8.546, 4.177, 13.24], [4.306, 8.759, 14.699], [4.22, 9.094, 18.966], [7.859, 4.218, 19.615], [0.482, 1.126, 15.09], [4.705, 4.447, 13.865], [9.705, 9.772, 13.792], [6.55, 3.777, 13.775], [2.818, 4.896, 17.6], [4.75, 6.548, 13.633], [0.041, 8.514, 12.707], [4.283, 2.117, 10.509], [6.222, 1.924, 15.8], [9.959, 4.441, 17.158], [-0.338, 10.072, 16.959], [8.838, 7.998, 15.961], [3.835, 2.833, 13.037], [0.694, 7.385, 14.203], [-0.534, 10.3, 18.835]]}, "run_times": ["melt and quench of 2 cells with the learned potential PET-MAD, 64 runs (164 atoms): 1,951 to 5,797 s each on 4 vCPUs (AMD EPYC, Intel Xeon).", "r²SCAN relaxation, 128 runs (164 atoms): 260 to 1,866 s each on 16 vCPUs (AMD EPYC, Intel Xeon).", "HSE06 single point, 4 runs (164 atoms): 632 to 1,075 s each on 16 vCPUs (AMD EPYC, Intel Xeon)."]}